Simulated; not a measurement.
{"formula": "CuPtSbS3", "space_group": "P2_12_12_1", "property": "refractive index and optical absorption", "method": {"name": "r²SCAN by independent particles, moved to HSE06's gap, without excitons, local fields, phonons or spin–orbit coupling", "program": "dft", "known_error": "In our tests on 54 crystals with direct gaps over 1.2 eV, it missed the refractive index measured below the gap by 3% on average, while Abbe numbers were about a quarter too high, and absorption near the edge was often only half the measured."}, "notes": ["If p, d or f levels of Pt and Sb form a band edge, spin–orbit coupling mixes them, which can brighten a weak or forbidden transition, though not one that parity forbids.", "The onsets share the error of HSE06's gap. In our tests on nine compounds of Pd, Pt or Ir without moments, none an oxide, fluoride or chloride, HSE06 missed the measured gap by 0.3 eV on average, either way.", "Coordinates of k are in the reciprocal axes of the conventional cell.", "The remaining notes are on the crystal's structure and ground state.", "r²SCAN puts Cu's and Ag's filled d levels too high, so such a compound's gap is typically 0.6 to 1.1 eV too narrow, and can close."], "caution": "Some of these results are doubtful; see the notes after them.", "values": {"refractive_index_at_long_wavelengths": 3.82, "electronic_permittivity": 14.6, "refractive_index_at_589_nm": 4.18, "refractive_index_at_589_nm_by_polarisation": {"along a": 4.0, "along b": 4.35, "along c": 4.19}, "birefringence_at_long_wavelengths": 0.379, "birefringence_at_589_nm": 0.345, "abbe_number": null, "onset_of_direct_absorption_at_1_per_μm_eV": 1.44, "onset_above_band_gap_eV": 0.16, "onset_of_direct_absorption_at_10_per_μm_eV": 1.66, "direct_absorption_at_589_nm_per_μm": 36, "efficiency_of_an_ideal_solar_cell_0.5_μm_thick_by_direct_absorption_percent": 28.9}, "structure": {"cell": {"a": 4.917, "b": 7.646, "c": 12.597}, "sites": [["Cu", "4a", 0.024, 0.1185, 0.4392], ["Pt", "4a", 0.0076, 0.6321, 0.7491], ["Sb", "4a", 0.0691, 0.124, 0.1316], ["S", "4a", 0.2337, 0.1302, 0.9131], ["S", "4a", 0.2374, 0.6304, 0.9131], ["S", "4a", 0.2445, 0.3797, 0.7054]], "relaxed_in": "r²SCAN", "starting_structure": "a calculated one from the Open Quantum Materials Database"}, "ground_state": {"method": "r²SCAN", "program": "dft", "energy_above_hull_meV_per_atom": 0, "magnetic_order": "none"}, "notes_on_the_results": {"notes": ["Every transition is moved up by 0.56 eV, which makes the least direct gap 1.38 eV, as in HSE06. The band gap in HSE06 is 1.28 eV, and without phonons nothing is absorbed between the two.", "The transition across r²SCAN's least direct gap, at a point near k = (0.33, 0, 0), is weak: its Kane energy 2|p|²/m is 0.31 eV, as a mean over polarisations (0.93 along a, 0.00 along b and 0.00 along c). The first transition at that point whose mean Kane energy is 1 eV or more lies 0.60 eV higher.", "The polarisations' onsets lie close together: their spread, from where one reaches 1 per μm to where all do, is 0.08 eV.", "Up to 8 eV, the mean ε₂, smoothed by 0.1 eV, has a peak of 17 at 2.3 eV.", "Light of 589 nm lies above the direct gap, so the index there is the real part of a complex one, which we haven't tested and which can change fast with the wavelength. The mean index doesn't rise from 656 nm to 486, where it is 5.26 and 3.90, so it has no Abbe number.", "Sunlight (AM1.5G) offers 36.4 mA/cm² above the band gap of 1.28 eV, of which a film 500 nm thick on a mirror, with no reflection at its front, absorbs 32.0 by direct transitions. With only the radiative loss of a perfect absorber with that gap, a film's efficiency would be 28.9%.", "Spin–orbit coupling, which is left out, narrows the least direct gap by 0.09 eV, and may move the onsets by as much."]}, "run_times": {"this_property": ["HSE06 single point with band energies (24 atoms, 54 k-points, bands at 11 k-points): 76 s on 32 vCPUs (AMD EPYC).", "r²SCAN single point with independent-particle optics (24 atoms, 72 k-points, 252 bands, k·p interpolation between the k-points): 4.8 min on 4 vCPUs (Intel Xeon).", "r²SCAN single point with independent-particle optics (24 atoms, 72 k-points, 1 k-point for the optics, 54 empty bands): 2.0 min on 4 vCPUs (AMD EPYC).", "Together these used 68 vCPU-minutes."]}}